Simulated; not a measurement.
{"formula": "Li5TaO5", "space_group": "C2/c", "property": "orbital make-up of the electronic states", "method": {"name": "r²SCAN, with Löwdin's projections of the states", "program": "our DFT code", "known_error": "In our tests on 61 crystals, our DFT code and VASP agreed within 0.05 eV on a centre and 1 point on a share nine times in ten, but another choice of orbitals often changes a share by 10 to 60% of itself, and typically moves a centre by 0.1 eV, or by 0.3 for an early metal's d and 0.7 for a metal's p."}, "notes": ["Our DFT code projects the states on free atoms' orbitals, made orthogonal by Löwdin's method, and our own script averages over energy, so counts and shares are approximate.", "A shell's centre is the mean energy of the middle 80% of its filled states, over all its element's atoms, and its marks are the means around their 10% and 90% points. Its count includes its share of the bonds, so a formally empty shell has one too.", "What a shell has below the lowest energy that is counted, as in the 2s bands of N, O and F, is left out, so its count can be short.", "Energies are from the valence-band top, and states are counted down to −12 eV. A shell may have gaps between its marks, so its centre is a mean and needn't be a level. Weight in a distant band can pull a mark far out, and the centre too.", "The shares of the highest filled and the lowest empty state are means over any states that are degenerate with them. Those within 0.3 eV can differ, since a flatter band nearby can outweigh that state.", "These states are calculated without spin–orbit coupling, which would split Ta 5d.", "The remaining notes are on the crystal's structure and ground state.", "In a wide-gap oxide of Ti, V, Nb, Ta, Mo or W, the gap in r²SCAN is typically 0 to 15% below the measured edge of absorption, by our tests."], "caution": "Some of these results are doubtful; see the notes after them.", "values": {"filled_shells": {"Ta 5d": {"electrons_per_atom": 2.5, "centre_eV": -3.24, "lower_mark_eV": -3.8, "upper_mark_eV": -2.3}, "O 2p": {"electrons_per_atom": 5.2, "centre_eV": -1.81, "lower_mark_eV": -3.5, "upper_mark_eV": -0.3}}, "shares_within_0.3_eV_of_the_valence_band_top_percent": {"O 2p": 97, "the rest": 2}, "shares_within_0.3_eV_of_the_conduction_band_bottom_percent": {"Ta 5d": 9, "O 2p": 7, "the rest": 85}, "shares_of_the_highest_filled_state_percent": {"O 2p": 98, "the rest": 2}, "shares_of_the_lowest_empty_state_percent": {"Ta 5d": 7, "O 2p": 4, "the rest": 90}}, "structure": {"cell": {"a": 5.664, "b": 9.209, "c": 8.971, "beta": 104.5}, "sites": [["Li", "4e", 0, 0.1703, 0.25], ["Li", "8f", 0.1243, 0.3256, 0.0601], ["Li", "8f", 0.1583, 0.1148, 0.5415], ["Ta", "4e", 0, 0.5875, 0.25], ["O", "4e", 0, 0.3855, 0.25], ["O", "8f", 0.1586, 0.3312, 0.6061], ["O", "8f", 0.1871, 0.1127, 0.0883]], "relaxed_in": "r²SCAN", "starting_structure": "a calculated one from the Materials Project"}, "ground_state": {"method": "r²SCAN", "program": "our DFT code", "energy_above_hull_meV_per_atom": 42, "magnetic_order": "none"}, "notes_on_the_results": {"notes": ["The rest of the states lies in shells that aren't named, such as most elements' outer s, or in no orbital, as between the atoms. At the conduction-band bottom it is so large that the named shells are a poor description. Most metals' empty p shells aren't projected on, so their neighbours' counts and shares take in part of that weight.", "The remaining notes are on the crystal's structure and ground state.", "Another structure of this formula, one from the Materials Project in space group C2/m, lies 38 meV per atom below the crystal."]}, "run_times": {"this_property": ["Our DFT code, r²SCAN single point with density of states (22 atoms, 108 k-points, 1,008-point k-mesh for the density of states): 26 s on 16 vCPUs (AMD EPYC)."]}}